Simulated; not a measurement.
{"molecule": "AlH(NCO)", "what": "The cross section and rate for the ionisation of hydrido(isocyanato)aluminium by electrons, with its polarisability, in the gas", "formula": "CHAlNO", "ligands": {"NCO": "isocyanato"}, "about": "Each species is calculated as one molecule in vacuum, in its lowest form found. Molecules are chosen to fill series, and some have never been made.", "series": ["The ions of MH(NCO), in the gas", "The ions of Al(NCO)X, in the gas", "The ions of AlHX, in the gas", "The ions of AlHₙ(NCO), in the gas", "The ions of AlH₂₋ₙ(NCO)ₙ, in the gas"], "method": {"structure": "The lowest form found of the neutral, a doublet, from starts that the learned potential OrbMol-v2 proposed. It was relaxed in ωB97X-D3(BJ), in PySCF.", "cross_section": "The binary-encounter-Bethe (BEB) model of Kim and Rudd (Phys. Rev. A 50, 3954), a formula with no fitted constant, on the binding and kinetic energies of Hartree–Fock orbitals from PySCF 2.15.1. Those are in def2-TZVP. The level with the largest share (97%) of the orbital that ωB97X-D3(BJ)'s ion lacks is moved to ωB97M-V's vertical ionisation energy, as is any that lies above that, and the others keep Hartree–Fock's energies, which are often too deep. The rates depend strongly on those levels, so they're rougher than the peak. It's the total over all the ions that a collision gives, but leaves out excitation followed by autoionisation. Orbitals of like energies are listed together. Atoms beyond Ne have that basis uncontracted, and SBKJC core potentials, after Huo and Kim (Chem. Phys. Lett. 319, 576). Ionisation from those cores is left out.", "on_G₀W₀'s_levels": "The same sum, on ωB97X-D3(BJ)'s orbitals in that basis, with their binding energies from PySCF's G₀W₀ (density-fitted, by analytic continuation), and with no level moved. Each estimates a band of the photoelectron spectrum, without spin–orbit coupling, though beyond about 20 eV a real band often breaks up into satellites. Levels that DFT puts deeper than 40 eV only keep DFT's energies, and are marked so. A level's make-up is Löwdin's, in the free atoms' orbitals. Each spin has levels of its own, which only roughly stand for the ion's multiplets.", "dipole_and_polarisability": "ωB97M-V without its VV10 term, in PySCF, with all electrons in x2c-TZVPPall and diffuse functions. The polarisability is the electronic part alone, from the dipole in small static fields."}, "checks_against_measurements": ["On 13 measured peak cross sections of main-group molecules (etchants, CO2 and halides of Si, Ga, Ge and Sn), BEB on Hartree–Fock's levels is off by a mean of 1.54 Å² (20.6%), and it misses the limits that were set beforehand (20% in values, 50% in their differences, and 85% of those with the right sign). Its mean signed error is -9.8%, and its largest is 3.71 Å². Its differences between related molecules are 38% off, and 10 of the 11 that are clearly not zero have the right sign. On those 13, BEB on G₀W₀'s levels is off by 22.7%, and misses the limits too. On 7 more (alcohols, oxides of nitrogen and C2H2), which are too few to judge, the two are off by 12.5% and 20.6%, or 16.1% and 19.5% with a rough value for SiMe4.", "The rates, and the cross sections away from the peak, aren't checked.", "On 240 measured photoelectron bands up to 20 eV, of 50 small closed-shell molecules with no metal (matched in order), G₀W₀ is off by a mean of 0.24 eV (1.6%) and at most 1.0 eV, which passes the limit of 3% that was set beforehand. On 58 measured first bands of closed shells, many with heavy atoms, G₀W₀ is off by a mean of 0.15 eV (1.3%) and at most 0.5 eV, which passes the limit of 3% that was set beforehand. Radicals' aren't checked.", "On 16 measured polarisabilities (of hydrides, halides, three metallocenes and OsO4), ωB97M-V is off by a mean of 0.31 Å³ (3.6%), which passes the limit of 6% that was set beforehand, as do its trends. It had no case like this one, so this counts as unchecked."], "vertical_ionisation_energy_eV": {"ωB97M-V": 8.05, "PBE0-D3(BJ)": 8.25, "r²SCAN-D4": 8.25, "B2GP-PLYP-D3(BJ)": 8.16, "CCSD(T)": 8.14}, "Hartree–Fock_orbitals_[binding_eV,kinetic_eV,electrons]": [[8.8, 14.3, 1, "moved to the ionisation energy"], [12.2, 48.0, 3], [12.5, 46.6, 1], [12.9, 14.5, 1], [14.0, 14.4, 1], [17.4, 46.4, 4], [19.2, 60.1, 2], [20.7, 55.5, 2], [33.6, 59.2, 2], [39.7, 75.0, 2], [310.1, 435.9, 2], [423.6, 601.8, 2], [560.6, 794.4, 2]], "BEB_cross_section_Å²": {"10 eV": 0.341, "12 eV": 0.656, "15 eV": 1.51, "20 eV": 3.03, "30 eV": 5.33, "50 eV": 7.12, "70 eV": 7.5, "100 eV": 7.3, "200 eV": 5.84, "500 eV": 3.46, "1000 eV": 2.11}, "its_peak": {"eV": 74, "Å²": 7.51}, "BEB_rate_coefficient_for_Maxwellian_electrons_m³_per_s": {"kT = 2 eV": {"value": 3.9e-16, "with_the_methods'_highest_and_lowest_ionisation_energies": [3.4e-16, 3.9e-16]}, "kT = 3 eV": {"value": 2.3e-15, "with_the_methods'_highest_and_lowest_ionisation_energies": [2.1e-15, 2.3e-15]}, "kT = 5 eV": {"value": 1.2e-14, "with_the_methods'_highest_and_lowest_ionisation_energies": [1.2e-14, 1.2e-14]}, "kT = 10 eV": {"value": 5.6e-14, "with_the_methods'_highest_and_lowest_ionisation_energies": [5.5e-14, 5.6e-14]}}, "on_G₀W₀'s_levels": {"G₀W₀_levels_[binding_eV,kinetic_eV,electrons,make-up]": [[8.5, 15.7, 1, "43% Al 3p, 31% Al 3s"], [11.4, 51.2, 3, "57% N 2p, 38% O 2p"], [11.7, 49.2, 1, "52% N 2p, 37% O 2p"], [12.6, 15.0, 1, "53% H 1s, 21% Al 3s"], [13.3, 16.2, 1, "52% H 1s, 23% Al 3s"], [15.9, 45.9, 4, "41% O 2p, 38% C 2p"], [17.1, 65.8, 2, "59% O 2p"], [18.4, 49.8, 2, "47% N 2p"], [28.7, 60.8, 2, "45% N 2s, 27% C 2p"], [33.8, 76.2, 2, "55% O 2s"], [283.2, 435.2, 2, "99% C 1s", "DFT's"], [392.3, 601.2, 2, "100% N 1s", "DFT's"], [524.0, 793.7, 2, "100% O 1s", "DFT's"]], "BEB_cross_section_Å²": {"10 eV": 0.221, "12 eV": 0.568, "15 eV": 1.54, "20 eV": 3.34, "30 eV": 5.85, "50 eV": 7.82, "70 eV": 8.22, "100 eV": 7.99, "200 eV": 6.37, "500 eV": 3.77, "1000 eV": 2.3}, "its_peak": {"eV": 73, "Å²": 8.23}, "BEB_rate_coefficient_for_Maxwellian_electrons_m³_per_s": {"kT = 2 eV": 3.2e-16, "kT = 3 eV": 2.2e-15, "kT = 5 eV": 1.3e-14, "kT = 10 eV": 6.1e-14}, "agreement": "Its first level, at 8.49 eV, is 5% above ωB97M-V's vertical ionisation energy. Its peak is 10% above that on Hartree–Fock's levels, and its rate at kT = 3 eV is 5% below theirs."}, "in_ωB97M-V": {"dipole_moment_D": 2.33, "mean_polarisability_Å³": 8.82}, "atoms_in_ωB97X-D3(BJ)_Å": "Al 0.000 0.000 0.000; H 0.081 1.475 -0.601; O 2.691 -1.736 2.549; C 2.013 -1.112 1.832; N 1.335 -0.448 1.098", "run_times": ["ωB97X-D3(BJ) relaxations of a neutral species, with its vibrations, and its single points in four functionals and with spin–orbit coupling, and its ions at that structure, its Hartree–Fock orbitals and its dipole in small fields, in PySCF (5 atoms): 202 s on 4 vCPUs (AMD EPYC).", "ωB97X-D3(BJ) single points of a neutral and its cation, with the neutral's Hartree–Fock orbitals and G0W0 levels, in PySCF (5 atoms): 34 s on 4 vCPUs (Intel Xeon)."]}